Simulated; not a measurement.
{"formula": "Mg2Zn5", "space_group": "Ibam", "property": "orbital make-up of the electronic states", "method": {"name": "r²SCAN, with Löwdin's projections of the states", "program": "our DFT code", "known_error": "In our tests on 61 crystals, our DFT code and VASP agreed within 0.05 eV on a centre and 1 point on a share nine times in ten, but another choice of orbitals often changes a share by 10 to 60% of itself, and typically moves a centre by 0.1 eV, or by 0.3 for an early metal's d and 0.7 for a metal's p."}, "notes": ["Our DFT code projects the states on free atoms' orbitals, made orthogonal by Löwdin's method, and our own script averages over energy, so counts and shares are approximate.", "A shell's centre is the mean energy of the middle 80% of its filled states, over all its element's atoms, and its marks are the means around their 10% and 90% points. Its count includes its share of the bonds, so a formally empty shell has one too.", "In our tests against measurement (in arXiv:1505.05245 and arXiv:2007.11150), r²SCAN put the d states of Zn and Cd 1.6 to 3.2 eV too high.", "Energies are from the Fermi level, and states are counted down to −17 eV. A shell may have gaps between its marks, so its centre is a mean and needn't be a level. Weight in a distant band can pull a mark far out, and the centre too.", "Densities of states are of both spins, and are converged to about 5%, except beside narrow peaks and in dips. Those at the Fermi level are averaged over about 0.1 eV, so beside a steep edge they take in its tail."], "caution": "Some of these results are doubtful; see the notes after them.", "values": {"filled_shells": {"Zn 3d": {"electrons_per_atom": 10.0, "centre_eV": -7.85, "lower_mark_eV": -8.4, "upper_mark_eV": -7.4}}, "states_at_the_fermi_level_per_eV_per_atom": 0.25, "mean_states_per_eV_per_atom_in_ranges_from_the_fermi_level": {"−1.5 to 0 eV": 0.28, "−0.3 to 0 eV": 0.26, "0 to 0.3 eV": 0.27, "0 to 1.5 eV": 0.28}, "shares_at_the_fermi_level_percent": {"Zn 3d": 2, "the rest": 98}, "states_at_the_fermi_level_per_eV_per_atom_of_its_element": {"Zn 3d": 0.005}}, "structure": {"cell": {"a": 6.616, "b": 12.203, "c": 5.604}, "sites": [["Mg", "8j", 0.1734, 0.4063, 0], ["Zn", "4a", 0, 0, 0.25], ["Zn", "8g", 0, 0.2335, 0.25], ["Zn", "8j", 0.2434, 0.6312, 0]], "relaxed_in": "r²SCAN", "starting_structure": "a calculated one from the Alexandria database"}, "ground_state": {"method": "r²SCAN", "program": "our DFT code", "energy_above_hull_meV_per_atom": 73, "magnetic_order": "none"}, "notes_on_the_results": {"notes": ["Within 1.5 eV of the Fermi level the density of states, per eV and atom and averaged over about 0.1 eV, is highest (0.34) at −1.40 eV. Within 1.5 eV of the Fermi level it is lowest (0.25) at +0.75 eV.", "The rest of the states lies in shells that aren't named, such as most elements' outer s, or in no orbital, as between the atoms. At the Fermi level it is so large that the named shells are a poor description. Most metals' empty p shells aren't projected on, so their neighbours' counts and shares take in part of that weight."]}, "run_times": {"this_property": ["Our DFT code, r²SCAN single point with density of states (14 atoms, 7×7×7 k-mesh, 13×13×13 k-mesh for the density of states): 37 s on 16 vCPUs (AMD EPYC)."]}}